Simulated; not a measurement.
{"formula": "Ga2AsP", "space_group": "R3m", "property": "surface energy and band edges", "of": {"face": "(1 1 -2 0)", "termination": "Ga2AsP, with Ga2AsP at 1.96 Å beneath it as cut"}, "method": {"name": "r²SCAN on a slab, with HSE06 for the band edges that are marked so", "program": "dft", "known_error": "In our tests on ten faces, ionisation energies were on average 0.4 eV off in HSE06 and 0.8 in r²SCAN, and up to 1.1 and 1.7 too low (MgO), and seven faces' affinities 0.3 and 0.4 eV off on average, and up to 0.9 and 1.2; the surface energy is untested."}, "notes": ["The band edges are the crystal's own, and leave out the face's states in the gap.", "The cut breaks 4.6 Ga–As (2.42 Å) and 4.6 Ga–P (2.39 Å) bonds per nm², for the two new faces together.", "The slab is bare and stoichiometric. A learned potential (PET-OMat) chose its cut and starting positions, from which r²SCAN relaxed it, with its middle held. A reconstruction may have been missed.", "The remaining notes are on the crystal's structure and ground state.", "The gap in r²SCAN is typically 20 to 30% too narrow, by our tests."], "caution": "The crystal's structure or ground state is in some doubt; see the notes after the results.", "structure": {"cell": {"a": 3.93, "c": 19.261}, "sites": [["Ga", "3a", 0, 0, 0], ["Ga", "3a", 0, 0, 0.4952], ["As", "3a", 0, 0, 0.6224], ["P", "3a", 0, 0, 0.1226]], "relaxed_in": "r²SCAN", "starting_structure": "a calculated one from the Materials Project", "slab": {"atoms": 40, "thickness_A": 19.6, "surface_cell": {"a": 6.81, "b": 6.81, "gamma": 70.5}}}, "values": {"surface_energy_J_per_m2": 0.79, "ionisation_energy_eV": 5.2, "electron_affinity_eV": 3.74, "ionisation_energy_hse06_eV": 5.4, "electron_affinity_hse06_eV": 3.54, "gap_at_face_eV": 1.16, "empty_surface_states_below_conduction_bottom_eV": 0.3, "tensile_surface_stress_averaged_over_directions_N_per_m": 0.6, "outer_atoms_move_out_from_slab_middle_A": {"Ga": -0.43, "As": 0.32, "P": 0.1}}, "ground_state": {"method": "r²SCAN", "program": "dft", "energy_above_hull_meV_per_atom": 10, "magnetic_order": "none"}, "notes_on_the_results": {"notes": ["The remaining notes are on the crystal's structure and ground state.", "Another structure of this formula, one from Alexandria in space group I-42d, lies 6 meV per atom below the crystal."]}, "run_times": {"this_property": ["The learned potential PET-OMat, first guess at the structure, which DFT may not use (4 atoms): 6 s on 4 vCPUs (Intel Xeon).", "The learned potential PET-OMat, screening and relaxations of candidate slabs, 4 runs (at most 128 atoms): from 30 s (1 face) to 2.4 min (12 faces) on 16 vCPUs (AMD EPYC), summing to 4.8 min.", "r²SCAN relaxation in a fixed cell, 4 runs (cell with vacuum): from 22 s (28 atoms, 10 k-points, 4 steps) to 38 s (40 atoms, 10 k-points, 5 steps) on 16 vCPUs (AMD EPYC), summing to 2.0 min.", "r²SCAN single point, 9 runs: from 10 s (4 atoms, 180 k-points) to 70 s (28 atoms, 12 k-points, cell with vacuum) on 4 vCPUs, summing to 4.9 min.", "r²SCAN single point, 12 runs: from 24 s (32 atoms, 18 k-points, cell with vacuum) to 2.9 min (32 atoms, 98 k-points, cell with vacuum) on 16 vCPUs (AMD EPYC), summing to 13 min.", "r²SCAN single point with band energies, 2 runs (40 atoms, cell with vacuum): 62 s (12 k-points, bands at 21 k-points) and 63 s (9 k-points, bands at 20 k-points) on 16 vCPUs (AMD EPYC).", "r²SCAN single point with band energies, 2 runs (4 atoms, bands at 1 k-point): 6 s (108 k-points) and 7 s (196 k-points) on 4 vCPUs (AMD EPYC).", "HSE06 single point with band energies (4 atoms, 196 k-points, bands at 1 k-point): 13 s on 16 vCPUs (AMD EPYC).", "HSE06 single point, 2 runs (28 atoms, cell with vacuum): 5.3 min (4 k-points) and 6.3 min (8 k-points) on 16 vCPUs (AMD EPYC).", "Together these used 9.3 vCPU-hours.", "These runs were for 6 cuts of its faces together."]}}